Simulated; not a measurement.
{"formula": "Rb2InCrBr6", "space_group": "Fm-3m", "property": "effective masses", "method": {"name": "r²SCAN+U+rVV10 without spin–orbit coupling or phonons, as the bare bands' conductivity masses, averaged over each edge's carriers at 300 K", "program": "The DFT code and BoltzTraP2 26.3.1", "known_error": "We have no test on magnets, whose masses depend strongly on the functional and the U."}, "notes": ["The distance to the next band is the least at one k-point, among the states within 0.1 eV of the edge.", "The masses are averaged over magnetic domains.", "Spin–orbit coupling on its heavy atoms can change the masses markedly.", "The moments are held in their order, which a real crystal may have lost at 300 K. Another order, even of nearly the same energy, can halve or double a heavy mass.", "These masses can depend strongly on the U, and with the same U two codes differed by a quarter in one of our tests. Real carriers in such a crystal may hop as small polarons, which are left out.", "The remaining notes are on the crystal's structure and ground state.", "In our tests on five chlorides and bromides, the gap in r²SCAN with a U was up to 1.5 eV too narrow.", "r²SCAN+U+rVV10 can choose the wrong magnetic order, or give one to a crystal that really has none."], "caution": "Some of these results are doubtful; see the notes after them.", "values": {"electron_mass_mₑ": 1.4, "electron_density_of_states_mass_mₑ": 9.2, "effective_density_of_conduction_states_at_300_K_per_cm3": 7e+20, "distance_to_the_next_conduction_band_of_its_spin_eV": 0.0, "hole_mass_mₑ": 0.17, "hole_density_of_states_mass_mₑ": 0.31, "effective_density_of_valence_states_at_300_K_per_cm3": 4.2e+18, "distance_to_the_next_valence_band_of_its_spin_eV": 1.05}, "structure": {"cell": {"a": 10.915}, "sites": [["Rb", "8c", 0.25, 0.25, 0.25], ["In", "4a", 0, 0, 0], ["Cr", "4b", 0.5, 0.5, 0.5], ["Br", "24e", 0.2656, 0, 0]], "relaxed_in": "r²SCAN+U+rVV10 (U = 1 eV on Cr)", "starting_structure": "a calculated one from the Alexandria database"}, "ground_state": {"method": "r²SCAN+U+rVV10", "program": "dft", "energy_above_hull_meV_per_atom": 53, "magnetic_order": "antiferromagnetic"}, "notes_on_the_results": {"notes": ["Two bands of one spin meet at the conduction bottom, to within 5 meV.", "The gap of these bands, 0.29 eV, is well under HSE06's, 0.66, but HSE06 can overstate the gaps of such compounds, so either may be the nearer.", "The real crystal may be a metal, without these band edges.", "The magnetic cell is twice as large as the crystal's primitive cell. That folds the bands, so the next band can be the same one, brought from another wavevector.", "The remaining notes are on the crystal's structure and ground state.", "In its magnetic order, a distortion strains the crystal by up to 0.3% and shifts atoms by up to 0.01 Å, which is averaged out in the structure that is given."]}, "run_times": {"this_property": ["r²SCAN+U+rVV10 single point with band energies, 6 runs (20 atoms, 64 k-points, spin-polarised): from 31 s (bands at 16 k-points) to 4.9 min (bands at 320 k-points) on 16 vCPUs (Intel Xeon), summing to 13 min.", "BoltzTraP2, band interpolation and Boltzmann transport (20 atoms, 6 bands, 603 irreducible k-points): 9 s on 4 vCPUs (AMD EPYC).", "Together these used 3.5 vCPU-hours."]}}